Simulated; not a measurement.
{"formula": "Li4Ca2MgSi2N6", "space_group": "C2/m", "property": "large polarons", "method": {"name": "r²SCAN, by Fröhlich's model and Feynman's solution of it, from the band masses, the Born charges and the vibrations at Γ", "program": "dft", "known_error": "In our tests on six simple semiconductors and halides, the electrons' coupling lay within 20% of the value that follows from measurements in five (listed by Devreese, arXiv:cond-mat/0004497) and was half of it in CuCl (whose measured phonon we took from memory), and holes, edges of d or f bands and compounds of Pb, Bi or Po weren't tested."}, "notes": ["Masses are in electron masses, at the polar phonons' energy from each band edge, and α is the Fröhlich coupling. The model leaves out short-range forces, which can trap a carrier whatever its α.", "Here k is in the reciprocal vectors of the cell that is given.", "The remaining notes are on the crystal's structure and ground state.", "The gap in r²SCAN is typically 20 to 30% too narrow, by our tests."], "values": {"electron_frohlich_coupling": 2.77, "electron_polaron_binding_meV": 154, "electron_polaron_mass_m_e": 1.6, "hole_frohlich_coupling": null, "hole_polaron_binding_meV": null, "hole_polaron_mass_m_e": null, "mean_longitudinal_polar_phonon_meV": 54}, "structure": {"cell": {"a": 5.876, "b": 9.774, "c": 5.597, "beta": 94.88}, "sites": [["Li", "8j", 0.1611, 0.1711, 0.6244], ["Ca", "4g", 0, 0.3221, 0], ["Mg", "2a", 0, 0, 0], ["Si", "4i", 0.3213, 0, 0.3674], ["N", "4i", 0.378, 0, 0.6873], ["N", "8j", 0.1776, 0.1442, 0.2521]], "relaxed_in": "r²SCAN", "starting_structure": "a calculated one from the Materials Project"}, "ground_state": {"method": "r²SCAN", "program": "dft", "energy_above_hull_meV_per_atom": 0, "magnetic_order": "none"}, "notes_on_the_results": {"notes": ["ε∞ is 4.44 and ε₀ is 17.8, and 1/ε∞ − 1/ε₀, as a mean over directions, is 0.162. The longitudinal polar modes that screen most lie between 11 and 114 meV. One mean stands for them only roughly.", "Electrons, at the zone-boundary point k = (0, 1, 0): the conductivity mass is 0.75, and α uses ⟨√m⟩² = 0.93. Summed over the polar modes, α is 2.77, and with a mean phonon of 54 meV the length √(ħ/2mω) is 8.7 Å. The polaron is bound by 154 meV, and its mass is 1.6. With the band's anisotropy, the coupling is taken to add to the polaron's mass as α = 3.41 would in a round band. By direction and band, the masses run from about 0.36 to 3.0 or more, so one mass stands for them only roughly.", "Holes, at a point near k = (0.24, 1, 0.21): the conductivity mass is 1.8, and α uses ⟨√m⟩² = 1.9. Summed over the polar modes, α is 3.77, and with a mean phonon of 55 meV the length √(ħ/2mω) is 6.0 Å. The polaron is bound by 220 meV, and its mass is 4.8. With the band's anisotropy, the coupling is taken to add to the polaron's mass as α = 4.15 would in a round band. None of these numbers for the holes counts as a value, since in r²SCAN another valley at a point near k = (0.43, 0, 0.22), or a flat stretch of the band, lies within 0.05 eV of their edge, and the model leaves that out."]}, "run_times": {"this_property": ["r²SCAN DFPT Γ-point phonons, permittivity and Born charges with their ground state (15 atoms, 60 k-points, further k-points of its own for the field's response): 26 s on 16 vCPUs (AMD EPYC).", "r²SCAN DFPT Γ-point phonons with their ground state (15 atoms, 240 k-points): 39 s on 16 vCPUs (AMD EPYC).", "r²SCAN single point with band energies, 2 runs (15 atoms, 60 k-points): 7 s (bands at 105 k-points) and 9 s (bands at 197 k-points) on 16 vCPUs (AMD EPYC).", "r²SCAN single point with band energies, 4 runs (15 atoms, 60 k-points): from 8 s (bands at 1 k-point) to 10 s (bands at 20 k-points) on 4 vCPUs (AMD EPYC), summing to 38 s.", "Together these used 24 vCPU-minutes."]}}